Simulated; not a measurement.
{"material": "amorphous SiO₂/largely crystalline HfO₂ with an oxide layer of Ac", "family": "dipole layers between amorphous silica and largely crystalline hafnia", "design": {"dopant": "Ac", "codopant": null, "share": 50}, "added_cations_1e14_per_cm2": {"Ac": 7.26}, "method": "Learned potentials made this structure. NEP89 quenched the two films, and PET-MAD relaxed them, and then, with every mass set to 25 u, melted the middle of the stack at 5000 K, held it at 3200 K for 4.5 ps, cooled it to 1400 K in 9 ps and then to 100 K, and relaxed it. r²SCAN at 500 eV (PAW, Γ point, dipole correction) then relaxed it for up to 12 steps, towards 0.12 eV/Å. Atoms tagged 0 stayed where the potentials put them, and those tagged 2 moved as one body. The undoped stacks' and crystalline oxides' values were calculated beforehand in the DFT code, with the same PAW files. A threshold shift is the vacuum step of a blank, which is the same stack with a layer of HfO₂, less this stack's.", "check_against_measurements": "This method missed its check: for six elements, differences between mean shifts were 0.32 V off, where 0.25 was allowed and predicting no change gives 0.44. That supports a large change's direction, and not its size. The other quantities are unchecked. No measured shift was compared for Ac.", "limits": "There is no silicon channel, gate metal or fixed charge, and the layer was put at the interface by hand. The potentials have no explicit long-range electrostatics. PET-MAD's energies favour large dipoles more than r²SCAN's do, so it probably exaggerates differences between layers. The slab's free faces can set its gap. The melt's height is fixed by an assumed volume for each oxide, which the added thickness mostly repeats.", "note": "This is one small glass. Its step scatters from glass to glass by 0.6 to 1.2 V, depending on the layer, so only the mean of many is a prediction. A state's shares are as the DFT code divides it among the atoms, and another division would give other shares.", "zero_of_the_shifts": "The blank only adds HfO₂ to HfO₂, which should shift nothing, yet its vacuum step lies 0.26 ± 0.05 V from that of the stack with no layer, for an unknown cause. So the zero of these shifts is unsure by about that much, and those from the blank were mostly more negative than the measured ones.", "threshold_shift_of_all_cells_V": {"mean": -0.705, "standard_error": 0.076, "cells": 128, "mean_from_the_stack_with_no_layer": -0.44}, "r2SCAN": {"vacuum_step_hafnia_less_silica_eV": -1.302, "slab_gap_eV": 3.388, "highest_filled_state_shares": {"Si": 0.04, "O": 0.95, "Hf": 0.0, "Ac": 0.01}, "lowest_empty_state_shares": {"Si": 0.44, "O": 0.54, "Hf": 0.0, "Ac": 0.01}, "threshold_shift_V": -0.493, "largest_force_left_eV_per_angstrom": 0.057, "dopants": {"Ac": {"effective_coordination_number": 5.62, "oxygen_bond_angstrom": 2.521, "share_of_its_oxygens_on_Si": 0.38, "share_of_its_oxygens_on_Hf": 0.56}}, "Si_O_Si_bridges": 42, "oxygens_on_one_Si": 11, "O_O_bonds": 0}, "structure_from_the_learned_potentials": {"cell_angstrom": [10.5, 10.5, 30.0], "elements": "Si O O Si O O Si O O O O O O O O O O O Si Si O Si O O O O Si Si O O Si O O Si Si O Si O Si Si O O O O Si Si O O O O O O O Si Si O O O Si Si Si O O Si O O O Si O O O Si O O O O Hf O O O O Hf O O O O Hf O O O O O O Hf O Hf O O Hf O O O O Hf Hf Hf Hf Hf O Hf Hf Hf Hf O Hf Hf Hf O Hf O O O O Hf O Hf O O O O O O O O O O Hf O O Hf O Hf O O O O O Ac Ac Ac O O O Ac Ac Ac O O Ac Ac O O O O", "tags": "00100110100011011001000010011011101100100111100001101101110010010111010111121121111211222212122221221222112121112122112211122111221212221122211211111111111111111111", "positions_angstrom": [[9.808, 4.388, 6.118], [6.827, 3.411, 7.912], [9.772, 6.234, 11.958], [0.954, 9.727, 6.565], [6.502, 7.398, 5.569], [4.976, 6.964, 9.927], [3.067, 4.54, 9.385], [2.878, 5.903, 8.474], [8.612, 7.444, 9.914], [0.759, 0.532, 5.58], [5.803, 4.938, 6.121], [9.678, 7.114, 7.573], [4.894, 8.992, 13.558], [4.336, 0.639, 11.59], [9.866, 4.404, 7.733], [2.96, 8.335, 9.322], [9.74, 1.173, 12.084], [4.779, 7.23, 7.407], [6.358, 0.833, 6.553], [8.834, 0.067, 11.263], [8.28, 4.0, 5.724], [10.03, 7.358, 6.01], [0.396, 3.266, 5.625], [7.738, 0.859, 7.452], [6.344, 4.489, 10.313], [0.888, 8.255, 5.884], [6.811, 3.658, 6.315], [9.748, 7.616, 11.061], [2.009, 9.938, 11.168], [4.859, 0.7, 7.27], [0.042, 3.982, 9.064], [3.008, 7.744, 12.054], [8.829, 4.9, 15.125], [3.263, 0.778, 7.704], [5.859, 3.426, 9.259], [3.263, 4.768, 10.932], [3.914, 7.117, 8.75], [10.159, 9.804, 7.587], [5.919, 1.221, 11.526], [6.037, 6.415, 6.765], [4.265, 3.652, 8.731], [9.046, 2.665, 17.181], [5.963, 1.984, 10.088], [1.574, 3.756, 9.153], [3.552, 8.078, 13.616], [0.844, 1.93, 6.43], [7.196, 6.24, 7.923], [6.655, 10.052, 5.572], [10.175, 5.834, 5.443], [1.902, 1.901, 11.538], [9.608, 4.154, 10.318], [2.39, 1.992, 6.993], [0.763, 7.727, 10.547], [2.876, 0.772, 10.863], [7.415, 8.677, 5.967], [9.362, 9.06, 11.771], [0.173, 3.6, 12.583], [3.102, 0.989, 9.294], [9.21, 0.554, 8.099], [8.287, 7.394, 8.342], [0.622, 2.009, 12.557], [6.299, 2.237, 5.709], [8.869, 8.301, 5.322], [2.235, 8.385, 10.763], [10.222, 1.77, 7.63], [10.058, 7.574, 16.523], [7.233, 0.184, 11.484], [7.619, 5.144, 14.095], [7.6, 8.695, 7.609], [9.138, 0.391, 9.697], [2.43, 9.941, 7.233], [9.572, 4.608, 11.935], [4.594, 4.999, 18.903], [8.796, 7.627, 19.536], [6.228, 4.941, 21.074], [6.251, 9.144, 24.666], [6.991, 6.839, 18.516], [9.438, 2.613, 20.209], [2.752, 9.147, 24.668], [9.708, 4.941, 21.15], [3.813, 2.702, 15.957], [9.745, 1.473, 18.502], [8.058, 5.114, 18.758], [4.497, 6.741, 22.664], [0.793, 5.253, 19.282], [4.082, 2.205, 18.99], [4.495, 2.743, 24.24], [9.749, 6.705, 24.625], [0.999, 9.466, 22.855], [2.749, 3.892, 24.678], [2.258, 4.361, 17.357], [6.246, 1.45, 24.611], [2.751, 4.292, 20.789], [2.749, 0.081, 23.135], [0.991, 1.495, 22.655], [6.251, 0.082, 23.138], [4.495, 1.491, 22.655], [8.174, 4.332, 12.692], [9.75, 0.085, 23.141], [9.751, 9.149, 24.673], [9.877, 9.543, 21.144], [4.5, 9.464, 22.849], [7.999, 1.494, 22.659], [4.501, 7.997, 24.245], [0.718, 3.737, 20.568], [7.951, 4.028, 20.458], [0.996, 2.743, 24.245], [2.718, 5.77, 18.952], [6.244, 3.892, 24.668], [1.202, 8.537, 20.857], [7.968, 9.075, 20.688], [2.72, 2.355, 17.592], [8.002, 7.998, 24.246], [6.163, 10.071, 21.023], [6.247, 5.332, 23.144], [2.748, 5.333, 23.151], [4.494, 8.609, 20.831], [2.889, 7.28, 20.393], [1.0, 7.999, 24.25], [9.747, 1.453, 24.616], [6.185, 7.692, 20.144], [8.382, 10.489, 19.216], [1.057, 2.342, 18.906], [9.749, 5.335, 23.151], [8.002, 6.743, 22.663], [3.142, 9.068, 17.462], [2.46, 0.429, 16.886], [6.19, 6.464, 16.776], [8.0, 4.217, 22.858], [8.003, 9.466, 22.853], [2.705, 9.781, 21.12], [2.749, 6.704, 24.621], [10.108, 10.496, 17.105], [2.745, 1.45, 24.606], [0.998, 4.219, 22.863], [6.252, 6.702, 24.616], [9.604, 8.751, 17.993], [6.02, 1.831, 13.014], [4.494, 4.214, 22.853], [7.997, 2.746, 24.245], [9.746, 3.894, 24.677], [4.771, 3.659, 20.356], [0.994, 8.773, 18.906], [0.995, 6.746, 22.667], [4.28, 9.439, 19.018], [6.232, 1.062, 16.013], [6.348, 4.253, 14.563], [6.034, 0.628, 18.367], [7.842, 2.037, 14.741], [4.429, 5.109, 15.977], [2.445, 8.924, 14.454], [3.928, 6.602, 14.167], [7.525, 8.586, 17.556], [6.747, 8.513, 15.164], [4.128, 0.76, 14.635], [10.029, 5.056, 17.109], [2.972, 7.053, 17.443], [1.007, 1.404, 13.991], [5.221, 5.796, 11.813], [0.175, 9.74, 14.816], [6.529, 2.667, 19.869], [4.677, 9.378, 16.353], [7.184, 6.622, 13.67], [8.426, 10.191, 14.548]]}, "structure_after_r2SCAN": {"cell_angstrom": [10.5, 10.5, 30.0], "elements": "Si O O Si O O Si O O O O O O O O O O O Si Si O Si O O O O Si Si O O Si O O Si Si O Si O Si Si O O O O Si Si O O O O O O O Si Si O O O Si Si Si O O Si O O O Si O O O Si O O O O Hf O O O O Hf O O O O Hf O O O O O O Hf O Hf O O Hf O O O O Hf Hf Hf Hf Hf O Hf Hf Hf Hf O Hf Hf Hf O Hf O O O O Hf O Hf O O O O O O O O O O Hf O O Hf O Hf O O O O O Ac Ac Ac O O O Ac Ac Ac O O Ac Ac O O O O", "tags": "00100110100011011001000010011011101100100111100001101101110010010111010111121121111211222212122221221222112121112122112211122111221212221122211211111111111111111111", "positions_angstrom": [[9.808, 4.388, 6.118], [6.827, 3.411, 7.912], [9.852, 6.328, 11.944], [0.954, 9.727, 6.565], [6.502, 7.398, 5.569], [4.958, 6.962, 9.929], [3.069, 4.539, 9.381], [2.878, 5.903, 8.474], [8.578, 7.479, 9.912], [0.759, 0.532, 5.58], [5.803, 4.938, 6.121], [9.678, 7.114, 7.573], [4.715, 9.161, 13.404], [4.273, 0.748, 11.543], [9.866, 4.404, 7.733], [2.968, 8.352, 9.317], [9.708, 1.262, 12.039], [4.779, 7.23, 7.407], [6.358, 0.833, 6.553], [8.794, 0.124, 11.263], [8.28, 4.0, 5.724], [10.03, 7.358, 6.01], [0.396, 3.266, 5.625], [7.738, 0.859, 7.452], [6.323, 4.474, 10.313], [0.888, 8.255, 5.884], [6.811, 3.658, 6.315], [9.731, 7.688, 11.031], [1.945, 10.021, 11.088], [4.859, 0.7, 7.27], [0.079, 4.035, 9.054], [2.772, 7.836, 12.092], [8.825, 5.042, 14.873], [3.263, 0.778, 7.704], [5.85, 3.434, 9.246], [3.202, 4.746, 10.933], [3.914, 7.117, 8.75], [10.159, 9.804, 7.587], [5.883, 1.279, 11.441], [6.037, 6.415, 6.765], [4.265, 3.652, 8.731], [8.919, 2.933, 16.972], [5.952, 1.951, 9.971], [1.596, 3.756, 9.07], [3.449, 8.18, 13.598], [0.844, 1.93, 6.43], [7.196, 6.24, 7.923], [6.655, 10.052, 5.572], [10.175, 5.834, 5.443], [1.82, 2.006, 11.38], [9.668, 4.262, 10.301], [2.39, 1.992, 6.993], [0.697, 7.836, 10.402], [2.822, 0.848, 10.814], [7.415, 8.677, 5.967], [9.354, 9.126, 11.757], [0.146, 3.684, 12.586], [3.108, 1.026, 9.263], [9.21, 0.554, 8.099], [8.287, 7.394, 8.342], [0.604, 2.102, 12.473], [6.299, 2.237, 5.709], [8.869, 8.301, 5.322], [2.168, 8.454, 10.714], [10.222, 1.77, 7.63], [9.776, 7.871, 16.245], [7.188, 0.223, 11.447], [7.593, 5.331, 13.896], [7.6, 8.695, 7.609], [9.124, 0.389, 9.691], [2.43, 9.941, 7.233], [9.582, 4.713, 11.903], [4.436, 5.252, 18.672], [8.607, 7.883, 19.31], [6.037, 5.186, 20.828], [6.041, 9.399, 24.404], [6.838, 7.072, 18.331], [9.25, 2.853, 19.99], [2.543, 9.402, 24.406], [9.503, 5.182, 20.912], [3.639, 2.893, 15.785], [9.572, 1.718, 18.283], [7.898, 5.342, 18.547], [4.287, 6.996, 22.402], [0.615, 5.528, 19.089], [3.862, 2.45, 18.768], [4.286, 2.998, 23.978], [9.539, 6.96, 24.363], [0.789, 9.721, 22.593], [2.539, 4.147, 24.416], [2.078, 4.558, 17.182], [6.037, 1.706, 24.349], [2.564, 4.54, 20.57], [2.54, 0.336, 22.872], [0.782, 1.751, 22.393], [6.041, 0.337, 22.876], [4.285, 1.746, 22.392], [8.125, 4.456, 12.518], [9.54, 0.34, 22.879], [9.541, 9.404, 24.411], [9.668, 9.813, 20.912], [4.29, 9.719, 22.587], [7.79, 1.75, 22.397], [4.291, 8.252, 23.982], [0.524, 3.985, 20.324], [7.755, 4.253, 20.213], [0.787, 2.998, 23.983], [2.543, 6.005, 18.74], [6.034, 4.147, 24.406], [1.003, 8.801, 20.571], [7.762, 9.348, 20.419], [2.505, 2.53, 17.366], [7.792, 8.253, 23.983], [5.947, 10.328, 20.769], [6.038, 5.587, 22.882], [2.538, 5.588, 22.888], [4.266, 8.902, 20.505], [2.669, 7.532, 20.182], [0.79, 8.255, 23.988], [9.537, 1.708, 24.353], [5.961, 7.947, 19.905], [8.209, 10.754, 18.992], [0.874, 2.574, 18.712], [9.539, 5.59, 22.889], [7.793, 6.999, 22.401], [3.002, 9.245, 16.997], [2.269, 0.616, 16.641], [6.152, 6.682, 16.555], [7.79, 4.473, 22.596], [7.793, 9.721, 22.59], [2.482, 10.078, 20.856], [2.54, 6.96, 24.359], [9.93, 10.763, 16.878], [2.535, 1.705, 24.344], [0.788, 4.474, 22.601], [6.042, 6.957, 24.353], [9.371, 9.04, 17.738], [5.974, 2.006, 12.86], [4.285, 4.47, 22.591], [7.788, 3.001, 23.983], [9.537, 4.15, 24.415], [4.583, 3.882, 20.097], [0.742, 8.973, 18.657], [0.785, 7.001, 22.405], [4.0, 9.629, 18.708], [6.118, 1.383, 15.803], [6.272, 4.505, 14.334], [5.814, 0.82, 18.086], [7.826, 2.252, 14.588], [4.371, 5.234, 15.903], [2.414, 8.898, 14.661], [3.938, 6.718, 14.073], [7.293, 8.876, 17.404], [6.662, 8.681, 14.954], [4.055, 0.998, 14.422], [9.937, 5.296, 16.89], [2.84, 7.232, 17.218], [1.092, 1.486, 13.856], [5.181, 5.787, 11.868], [0.07, 9.838, 14.603], [6.327, 2.91, 19.629], [4.654, 9.681, 16.159], [7.226, 6.81, 13.421], [8.348, 10.372, 14.341]]}, "run_times": ["melt and quench of 2 cells with the learned potential PET-MAD, 64 runs (164 atoms): 2,915 to 5,634 s each on 4 vCPUs (AMD EPYC, Intel Xeon).", "r²SCAN relaxation, 128 runs (164 atoms): 361 to 2,056 s each on 16 vCPUs (AMD EPYC, Intel Xeon).", "HSE06 single point, 4 runs (164 atoms): 862 to 1,192 s each on 16 vCPUs (AMD EPYC)."]}